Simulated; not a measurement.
{"formula": "Zn2MoO4(SeO3)", "space_group": "P2_1", "property": "relaxed structure and ground state", "method": {"name": "BLYP", "program": "dft", "in_general": "The crystal is relaxed with density functional theory in a plane-wave PAW code, using BLYP, a GGA functional, with spin. DFT starts from a learned potential's guess (PET-MAD or PET-OMat) where that lies near the starting structure, and from the starting structure too where the guess goes far. A few collinear magnetic orders are tried wherever a moment survives, and the relaxation keeps the starting symmetry unless such an order lowers it. All this is at 0 K, for perfectly ordered crystals, without zero-point energy, spin–orbit coupling, a Hubbard U or long-range dispersion forces."}, "values": {"volume_Å3_per_atom": 18.22, "density_g_per_cm3": 3.46, "formation_energy_eV_per_atom": -1.584, "band_gap_eV": 3.76, "least_direct_gap_eV": 3.77, "magnetic_order": "none"}, "structure": {"cell": {"a": 5.427, "b": 9.519, "c": 7.764, "beta": 87.75}, "sites": [["Zn", "2a", 0.1315, 0, 0.3346], ["Zn", "2a", 0.387, 0.1911, 0.9755], ["Mo", "2a", 0.4025, 0.6678, 0.4651], ["Se", "2a", 0.1071, 0.8893, 0.934], ["O", "2a", 0.1034, 0.3142, 0.922], ["O", "2a", 0.3357, 0.7675, 0.9015], ["O", "2a", 0.1868, 0.5439, 0.5558], ["O", "2a", 0.2736, 0.8402, 0.4581], ["O", "2a", 0.2316, 1.013, 0.0839], ["O", "2a", 0.3281, 0.1665, 0.4103], ["O", "2a", 0.5125, 0.1159, 0.7506]], "relaxed_in": "BLYP", "starting_structure": "a measured one from the Crystallography Open Database", "before_relaxation": {"space_group": "P2_1", "cell": {"a": 5.181, "b": 8.324, "c": 7.154, "beta": 98.41}, "sites": [["Zn", "2a", 0.0326, 0, 0.2727], ["Zn", "2a", 0.4387, 0.1808, 0.9939], ["Mo", "2a", 0.4259, 0.6681, 0.4849], ["Se", "2a", 0.0429, 0.8792, 0.8822], ["O", "2a", 0.1622, 0.3446, 0.9532], ["O", "2a", 0.2018, 0.6987, 0.8757], ["O", "2a", 0.2207, 0.5145, 0.5447], ["O", "2a", 0.2507, 0.8475, 0.4551], ["O", "2a", 0.2667, 0.9731, 0.0444], ["O", "2a", 0.304, 0.1872, 0.3297], ["O", "2a", 0.4735, 0.1173, 0.7305]]}}, "measured": ["Measured at 293 K: a = 5.181 Å, b = 8.324 Å, c = 7.154 Å and β = 98.41° (Nguyen et al., Inorganic Chemistry, 2011; COD 4325286). The relaxed volume is 31.3% larger. In the measured cell, the relaxed fractional coordinates put the farthest atom 0.85 Å from its measured place. One Zn atom's 6 nearest O in the measured crystal lie at a mean of 2.12 Å, and in the relaxed one the same atoms lie at a mean of 2.50 Å. Either the calculation or the measurement may be at fault, since published coordinates are often much less sure than the cell."], "notes_on_the_results": {"notes": ["Relaxed Zn₂MoO₄(SeO₃): space group P2_1, 22 atoms in the primitive cell, 18.22 Å³ per atom, 3.46 g/cm³", "Neighbours: Zn1 and Zn2 have 4 O at 1.94 to 2.06 Å [ZnO₄, with angles of 96 to 128°]. Mo has 4 O (2 at 1.78 and 2 at 1.79 Å) [MoO₄ tetrahedron]. Se has 3 O (1 at 1.71, 1 at 1.72 and 1 at 1.81 Å) [SeO₃ trigonal pyramid]. O1 and O2 have 1 Se at 1.71 to 1.72 Å and 1 Zn at 1.95 to 1.99 Å (Se–O–Zn 127 to 138°). O3, O4, O6 and O7 have 1 Mo at 1.78 to 1.79 Å and 1 Zn at 1.94 to 2.01 Å (Mo–O–Zn 128 to 152°). O5 has 1 Se at 1.81 Å and 2 Zn at 2.00 and 2.06 Å. The shortest Zn–Mo distance is 3.42 Å and Zn–Zn 3.56 Å.", "DFT ends in this structure from a learned potential's guess, which lay near the starting structure.", "Formation energy: −1.584 eV per atom, from hcp Zn (space group P6_3/mmc), bcc Mo (space group Im-3m), trigonal Se (space group P3_121) and O₂ molecules.", "Magnetism: no moments survive from a start with parallel spins.", "Band gap (BLYP): 3.76 eV, indirect, from Γ to a point near k = (0.12, 0.03, 0.03). At their nearest, the two edges' k-points lie 0.14 Å⁻¹ apart. The least direct gap is 3.77 eV, at Γ. Here k is in the reciprocal axes of the conventional cell."]}, "run_times": {"this_calculation": ["The learned potential PET-MAD, first guess at the structure, which DFT may not use (22 atoms): 18 s on 4 vCPUs (AMD EPYC).", "BLYP single point, 2 runs (22 atoms): 27 s (36 k-points, spin-polarised) and 35 s (108 k-points) on 4 vCPUs (AMD EPYC).", "BLYP relaxation (22 atoms, 36 k-points, 12 steps): 83 s on 16 vCPUs (Intel Xeon).", "BLYP relaxation (22 atoms, 24 k-points, 2 steps): 20 s on 4 vCPUs (AMD EPYC).", "BLYP single point with band energies (22 atoms, 24 k-points, bands at 77 k-points): 26 s on 16 vCPUs (Intel Xeon).", "BLYP single point with band energies (22 atoms, 24 k-points, bands at 20 k-points): 22 s on 4 vCPUs (AMD EPYC).", "Together these used 37 vCPU-minutes."]}}